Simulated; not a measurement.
{"formula": "C8H4N8Tl2", "space_group": "C2/c", "property": "spin–orbit splittings at the band edges", "method": {"name": "r²SCAN with spin–orbit coupling", "program": "dft", "known_error": "In our tests on 11 semiconductors with no atom heavier than tellurium, r²SCAN's split-off energies were typically 5% under the measured ones (in Carrier and Wei, arXiv:cond-mat/0403409), while its gaps are usually too narrow, and its spin splittings have had only one test against measurement (Sakano et al., arXiv:1205.3005)."}, "notes": ["The bands, and so the gap, were made self-consistent with spin–orbit coupling, with no atom moved.", "The crystal has an inversion, which with time reversal keeps every level twofold, so no band's spins are split.", "Coordinates of k are in the reciprocal axes of the conventional cell.", "The remaining notes are on the crystal's structure and ground state.", "The gap in r²SCAN+rVV10 is typically 20 to 30% too narrow, by our tests.", "With spin–orbit coupling a gap in r²SCAN+rVV10 is usually too narrow, so it needn't be nearer the real one than the gap without."], "structure": {"cell": {"a": 24.369, "b": 3.806, "c": 12.757, "beta": 116.99}, "sites": [["Tl", "8f", 0.0554, 0.0117, 0.425], ["C", "8f", 0.1404, 0.4086, 0.2906], ["C", "8f", 0.1962, 0.3289, 0.3972], ["C", "8f", 0.2015, 0.4177, 0.5079], ["C", "8f", 0.2455, 0.1598, 0.3906], ["N", "8f", 0.0496, 0.4177, 0.6759], ["N", "8f", 0.0736, 0.4372, 0.112], ["N", "8f", 0.0907, 0.4317, 0.7888], ["N", "8f", 0.1304, 0.325, 0.1813], ["H", "8f", 0.1646, 0.4458, 0.016], ["H", "8f", 0.2419, 0.0867, 0.3056]], "relaxed_in": "r²SCAN+rVV10", "starting_structure": "a measured one from the Crystallography Open Database"}, "values": {"r²SCAN_gap_without_the_coupling_eV": 3.18, "r²SCAN_gap_with_the_coupling_eV": 3.06, "valence_top_at": "near k = (1, 0.14, 0)", "conduction_bottom_at": "zone-boundary point k = (0.5, 0.5, −0.5)", "valence_spin_splitting_meV": 0, "valence_spin_splitting_coefficient_α_eV_Å": 0, "conduction_spin_splitting_meV": 0, "conduction_spin_splitting_coefficient_α_eV_Å": 0}, "ground_state": {"method": "r²SCAN+rVV10", "program": "dft", "energy_above_hull_meV_per_atom": 243, "magnetic_order": "none"}, "notes_on_the_results": {"notes": ["Without the coupling, neither edge is a threefold level that lies clear of the other bands, so no split-off energy is given."]}, "run_times": {"this_property": ["r²SCAN single point, 2 runs (44 atoms): 8 s (24 k-points) and 15 s (80 k-points) on 16 vCPUs (AMD EPYC).", "r²SCAN single point with band energies, 3 runs (44 atoms, 24 k-points): from 10 s (bands at 26 k-points) to 19 s (bands at 63 k-points) on 16 vCPUs (AMD EPYC), summing to 44 s.", "r²SCAN+SOC single point with band energies (44 atoms, 24 k-points, with a search for the band edges over many further k-points): 34 s on 16 vCPUs (AMD EPYC).", "Together these used 27 vCPU-minutes."]}}